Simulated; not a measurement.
{"formula": "Na5UO5", "space_group": "C2/m", "property": "refractive index and optical absorption", "method": {"name": "r²SCAN+U by independent particles, moved to HSE06's gap, without excitons, local fields, phonons or spin–orbit coupling", "program": "dft", "known_error": "We have no test on magnets, and in our tests on 54 other crystals with direct gaps over 1.2 eV, it missed the refractive index measured below the gap by 3% on average."}, "notes": ["In a magnet one shift for all transitions is crude, and those within an ion's own shell, which colour many such crystals, are missing. With uranium, spin–orbit coupling could lower the edge by anything from almost nothing to about 1.2 eV, and no value from this spectrum is corrected for that. If p, d or f levels of uranium form a band edge, spin–orbit coupling mixes them, which can brighten a weak or forbidden transition, though not one that parity forbids, and can shrink the spread between polarisations. r²SCAN+U misplaces the f levels of uranium, so the transitions from or to them are unreliable.", "Spin–orbit coupling, which is left out, splits a partly filled f shell, and may change the gap and this spectrum markedly.", "The onsets share the error of HSE06's gap. We have no test on such magnets, and in our tests on four magnetic dioxides of actinides HSE06 missed the measured gap by 0.3 eV on average.", "The remaining notes are on the crystal's structure and ground state.", "The ground state's moments on uranium are the spins alone, without the orbital moments that spin–orbit coupling brings. The real moments on uranium, and their order, may be quite different, or they may vanish.", "In our tests on UO₂, CeO₂ and CeF₃, the gap in r²SCAN+U was about 1 to 3 eV too narrow (against the measured gaps in Chen and Kaltsoyannis, J. Phys. Chem. C 126, 11426, 2022; Lukens et al., Chemical Science, 2023; and Itoh et al., Journal of Luminescence, 2009).", "With spin–orbit coupling a gap in r²SCAN+U is usually too narrow, so it needn't be nearer the real one than the gap without.", "r²SCAN+U can choose the wrong magnetic order, or give one to a crystal that really has none."], "caution": "Some of these results are doubtful; see the notes after them.", "structure": {"cell": {"a": 10.987, "b": 4.58, "c": 6.575, "beta": 108.68}, "sites": [["Na", "2a", 0, 0, 0], ["Na", "4i", 0.298, 0, 0.167], ["Na", "4i", 0.3189, 0, 0.6436], ["U", "2c", 0, 0, 0.5], ["O", "2d", 0, 0.5, 0.5], ["O", "4i", 0.1386, 0, 0.3371], ["O", "4i", 0.1499, 0, 0.8045]], "relaxed_in": "r²SCAN+U (U = 1 eV on uranium)", "starting_structure": "a calculated one from the Alexandria database"}, "values": {"refractive_index_at_long_wavelengths": 1.74, "electronic_permittivity": 3.04, "refractive_index_at_589_nm": 1.78, "refractive_index_at_589_nm_by_polarisation": {"along b": 1.75, "at 6° from a": 1.78, "nearly perpendicular to the ab plane": 1.8}, "birefringence_at_long_wavelengths": 0.045, "birefringence_at_589_nm": 0.045, "abbe_number": 29, "onset_of_direct_absorption_at_1_per_μm_eV": 4.3, "onset_above_band_gap_eV": 1.39, "onset_of_direct_absorption_at_10_per_μm_eV": 5.42, "direct_absorption_at_589_nm_per_μm": 0, "efficiency_of_an_ideal_solar_cell_0.5_μm_thick_by_direct_absorption_percent": 0.4}, "ground_state": {"method": "r²SCAN+U", "program": "dft", "energy_above_hull_meV_per_atom": 0, "magnetic_order": "antiferromagnetic"}, "notes_on_the_results": {"notes": ["Every transition is moved up by 1.08 eV, which makes the least direct gap 2.91 eV, as in HSE06. That is also its band gap.", "The transition across r²SCAN+U's least direct gap is forbidden or nearly so: its Kane energy 2|p|²/m is under 0.01 eV. The first transition at that point whose mean Kane energy is 1 eV or more lies 2.61 eV higher.", "Direct absorption that is under 1 per μm, but can still matter in a thick piece, begins at the least direct gap of 2.91 eV.", "Some polarisation reaches 1 per μm at 3.83 eV, but from 3.91 to 4.14 eV none does, and only at 5.09 eV do they all. The first polarisation lies at 7° from c and the last nearly perpendicular to the ac plane, 89° apart. In between, the strongest absorption falls back to 0.29 per μm, at 4.02 eV.", "Up to 10 eV, the mean ε₂, smoothed by 0.1 eV, has peaks of 3.0 at 5.8 eV, 3.1 at 6.9 eV, 3.6 at 7.6 eV and 3.9 at 8.2 eV.", "Sunlight (AM1.5G) offers 2.4 mA/cm² above the band gap of 2.91 eV, of which a film 500 nm thick on a mirror, with no reflection at its front, absorbs 0.2. With only the radiative loss of a perfect absorber with that gap, a film's efficiency would be 0.4%.", "A weaker band lies below the main absorption, and the onset at 1 per μm may be either's."]}, "run_times": {"this_property": ["HSE06 single point with band energies, 2 runs (22 atoms, 36 k-points, bands at 6 k-points, spin-polarised): 5.2 to 11 min each on 16 vCPUs.", "PBEsol+U single point, 2 runs (22 atoms, 8 k-points, spin-polarised): 19 to 29 s each on 4 vCPUs (Intel Xeon).", "PBEsol+U search for the lowest filling of the orbitals (22 atoms, 8 k-points, spin-polarised, light settings): 9 s on 4 vCPUs (Intel Xeon).", "r²SCAN+U single point with independent-particle optics, 2 runs (22 atoms, 144 k-points, spin-polarised): 82 s (1 k-point for the optics, 56 empty bands) and 36 min (91 empty bands, k·p interpolation between the k-points) on 16 vCPUs (Intel Xeon).", "Together these used 14 vCPU-hours."]}}